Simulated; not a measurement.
{"formula": "Co3NiGa4", "space_group": "P4/mmm", "property": "relaxed structure and formation energy", "method": {"name": "r²SCAN", "program": "dft", "known_error": "On magnetic metals in our tests, it missed measured formation enthalpies by 0.08 eV per atom and volumes by 2% on average. Its competing phases and elements may have used any of our builds. Put on one zero, their energies agreed within 0.13 meV per atom in nine of ten, but about one magnetic run in fifty ended in another state."}, "notes": ["A learned potential took the relaxation's first steps, and DFT finished it. No distortion of lower symmetry was looked for, except any that an order of spins or orbitals brings, so the crystal may be unstable against one.", "The hull is built from a list of measured and predicted phases of these elements, in the same method. Most of those were relaxed by a learned potential and then loosely by DFT, which in a few left the potential's cell as it was.", "In our tests the cohesive energies of 22 transition metals missed by 0.4 eV per atom on average, and a compound carries its elements' errors in proportion.", "The states at the Fermi level are averaged over about 0.1 eV.", "A label such as Co1 counts that element's sites, in the structure's order.", "The formation energy is relative to ferromagnetic fcc Co (lower in r²SCAN than its usual form), ferromagnetic fcc Ni and α-Ga.", "Our list of phases has no other structure of this formula, so none was compared.", "r²SCAN puts the magnetic metals Cr, Fe and Co too low in energy beside many of their compounds, so one that has been made can seem unstable, most of all where that element is among its competing phases. In our tests, the formation energies of CoSb, Co₂P, Zr₂Co, HfCo₂, FeGe, FeSi and Cr₃Si lay about 0.1 to 0.2 eV per atom above measured ones, but those of Pt's alloys with Cr or Fe (CrPt₃, FePt, FePt₃ and Fe₃Pt) lay about as far below.", "r²SCAN can give a metal moments that are too large, or that the real one lacks, and can choose the wrong order."], "caution": "Some of these results are doubtful; see the notes after them.", "structure": {"cell": {"a": 2.868, "c": 11.445}, "sites": [["Co", "1a", 0, 0, 0], ["Co", "2g", 0, 0, 0.2513], ["Ni", "1b", 0, 0, 0.5], ["Ga", "2h", 0.5, 0.5, 0.1245], ["Ga", "2h", 0.5, 0.5, 0.3735]], "relaxed_in": "r²SCAN", "before_relaxation": {"source": "a calculated one from the Alexandria database", "space_group": "P4/mmm", "cell": {"a": 2.896, "c": 11.567}, "sites": [["Co", "1a", 0, 0, 0], ["Co", "2g", 0, 0, 0.2487], ["Ni", "1b", 0, 0, 0.5], ["Ga", "2h", 0.5, 0.5, 0.1247], ["Ga", "2h", 0.5, 0.5, 0.3728]]}}, "values": {"formation_energy_eV_per_atom": -0.232, "energy_above_hull_meV_per_atom": 19, "cohesive_energy_eV_per_atom": 4.01, "band_gap_eV": 0.0, "states_at_fermi_level_per_eV_per_atom": 0.36, "unenhanced_sommerfeld_coefficient_mJ_per_K2_per_mol_of_atoms": 0.84, "density_g_per_cm3": 9.08, "volume_Å3_per_atom": 11.76, "magnetic_order": "antiferromagnetic", "kind_of_order_is_decided_in_this_method": true, "net_moment_μB_per_formula_unit": 0.0, "dimensions_of_bonding": 3, "is_polar": false, "nearest_neighbours_Å": {"Co–Ga": 2.46, "Ni–Ga": 2.49}, "neighbours": {"Co1": "8 Ga at 2.48 Å and 6 Co (4 at 2.87 and 2 at 2.88 Å)", "Co2": "8 Ga (4 at 2.46 and 4 at 2.49 Å), 1 Ni at 2.85 Å and 5 Co (4 at 2.87 and 1 at 2.88 Å)", "Ni": "8 Ga at 2.49 Å, 2 Co at 2.85 Å and 4 Ni at 2.87 Å", "Ga1": "8 Co (4 at 2.48 and 4 at 2.49 Å) and 6 Ga (2 at 2.85 and 4 at 2.87 Å)", "Ga2": "4 Co at 2.46 Å, 4 Ni at 2.49 Å and 6 Ga (1 at 2.85, 4 at 2.87 and 1 at 2.90 Å)"}, "lowest_mixture_of_other_formulas": [{"formula": "CoGa", "space_group": "Pm-3m", "share_of_atoms": 0.625, "formation_energy_eV_per_atom": -0.189, "structure_is_from": "the Materials Project"}, {"formula": "Ni2Ga3", "space_group": "P-3m1", "share_of_atoms": 0.312, "formation_energy_eV_per_atom": -0.426, "structure_is_from": "the Materials Project"}, {"formula": "Co", "share_of_atoms": 0.062}], "energy_above_that_mixture_meV_per_atom": 19}, "notes_on_the_results": {"notes": ["The relaxed crystal is itself among the listed phases, one from Alexandria.", "In its magnetic order, a distortion strains the crystal by up to 1.8%, which is averaged out in the structure that is given."]}, "run_times": {"relaxation_and_ground_state": ["The learned potential PET-OMat, first guess at the structure, which DFT may not use (8 atoms): 9 s on 4 vCPUs (AMD EPYC).", "r²SCAN single point, 14 runs: from 8 s (8 atoms, 484 k-points, light settings) to 38 s (16 atoms, 256 k-points, spin-polarised, light settings) on 4 vCPUs (AMD EPYC), summing to 5.7 min.", "r²SCAN single point, 7 runs (16 atoms, spin-polarised): from 11 s (256 k-points, light settings) to 36 s (576 k-points) on 16 vCPUs (AMD EPYC), summing to 2.3 min.", "r²SCAN relaxation, with its SCF unconverged (8 atoms, 392 k-points, spin-polarised): 76 s on 16 vCPUs (AMD EPYC).", "r²SCAN relaxation (8 atoms, 392 k-points, spin-polarised, 10 steps): 7.2 min on 16 vCPUs (AMD EPYC).", "r²SCAN relaxation, 4 runs (16 atoms, spin-polarised): from 22 s (200 k-points, 6 steps) to 55 s (576 k-points, 5 steps) on 16 vCPUs (AMD EPYC), summing to 2.3 min.", "r²SCAN single point with band energies (16 atoms, 576 k-points, bands at 228 k-points, spin-polarised): 46 s on 16 vCPUs (AMD EPYC).", "Together these used 4.1 vCPU-hours."]}}